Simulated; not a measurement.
{"title": "First ligand exchange, on TiN(111), with a full layer of O in the places of the next N, and H on one O in three: MoO₂Cl₂ binds at O–H and loses Cl as HCl", "sort": "first ligand exchange", "process": "Steps of this sort occur in a precursor's half-cycle of atomic layer deposition. These molecules and this surface are one of many combinations that were calculated for comparison, and need not be a working process.", "equation": "O–H* + MoO₂Cl₂ → O–MoO₂Cl* + HCl", "notation": "A star marks what is bound to the surface.", "surface": "TiN(111), with a full layer of O in the places of the next N, and H on one O in three", "molecules": ["MoO₂Cl₂, dichlorodioxomolybdenum", "HCl, hydrogen chloride"], "series": [{"series": "on several surfaces: MoO₂Cl₂ binds at X–H and loses Cl as HCl", "what_changes": "the surface", "here": "TiN(111), with a full layer of O in the places of the next N, and H on one O in three"}], "method": {"slab": "The slab was cut from the bulk crystal, with 7 atomic layers, of which 4 are Ti. The lowest 3 are held at the bulk's places. A held layer of O covers its back. The cell has r²SCAN+rVV10's own lattice constants. The full, ordered layer is an idealised ending. For this record DFT relaxed all but the 48 held atoms of the slab's 112 (Ti₄₈N₃₆H₄O₂₄), in a periodic cell of 10.35 by 10.35 Å at 120° (0.93 nm²) that is 27.5 Å high.", "dft": "Plane-wave PAW DFT in our DFT code, with a cutoff of 540 eV (around which the plane waves fade out), a 3×3 mesh of k-points shifted from Γ by 0.5 and 0.5 of a step, Gaussian smearing of 0.2 eV and a dipole correction. Each gas is one molecule in a box, at the same cutoff. Structures were converged on r²SCAN+rVV10's own forces, to 0.03 eV/Å unless a doubt says otherwise, by our optimiser, in which a learned potential only chooses the next point. Each energy is then a single point with a search for lower electronic states, magnetic ones included. The values in rev-vdW-DF2 and RPBE are such single points on r²SCAN+rVV10's structures, and not those methods' own minima or saddles. RPBE has no dispersion term, so can put a state that dispersion binds, as it does a large adsorbed molecule, far too high.", "search": "Paths were searched with the potential PET-MAD (PET-MAD-S 1.6, learned from r²SCAN without spin), with D3(BJ) added. From 6 choices of reacting atoms it relaxed 212 poses with the bonds half made, tried to climb from 26 of them to saddles, and drove the bonds from 20 other starts, and found 25 paths, repeats included. The choices were of these sorts: at an OH bonded to three Ti, with that group's own hydrogen; at an O atom bonded to three Ti, with the proton of a neighbour, an OH bonded to three Ti; at an OH bonded to three Ti, with that group's own hydrogen, from a start that also touches an O atom bonded to three Ti. A second learned potential made 132 further searches for saddles and relaxed 200 poses of the adsorbed gas. The path that is given began as the second potential's proposal. 8 of the lowest paths were then tried in DFT. The record gives one that runs downhill from the gas if there is one, and otherwise the lowest, preferring those without side reactions. Each saddle has a negative curvature in DFT, and was followed down on both sides. A lower path, or another reaction altogether, may exist. Any barrier between the gas and the path's start wasn't searched for in DFT.", "zero_point_terms": "They are harmonic, from the vibrations of 13 atoms at and around the reacting bonds, with all the others held. Each is for r²SCAN+rVV10's own states, and needn't suit a method whose value is between others.", "warnings": "The optimiser's points go through the program's interface for dynamics, which can warn of a trajectory's energy whenever the search jumps to an unrelated structure. A real change of electronic state at a given structure shows against its single point, and is then listed as a doubt."}, "known_errors": ["This sort of step missed our check against measurements. Against 4 measured apparent activation energies, of silanes with silica's OH and of water with Al–CH₃, with zero-point terms added, r²SCAN+rVV10 was off by 0.27 eV on average (31% of their mean size), and too low in 2. On the same structures the error was 0.26 eV (30%) in HSE06-D3(BJ), 0.28 eV (33%) in rev-vdW-DF2, 0.48 eV (56%) in RPBE. Of 5 differences over 0.3 eV between those cases, r²SCAN+rVV10 had the right sign in 3, and was off by 0.45 eV (55%) on average. One reference was measured in supercritical CO₂, and one is our slope through two measured rates. No barrier of a metal precursor, or on a nitride, was checked. As a rough test of energies, one molecule's ligand exchanges in r²SCAN+rVV10 released this share of a whole cycle's measured heat, which includes the film's condensation: 72% for Al₂O₃.", "In 97 random steps of this kind, searched with one potential, a second search with twice the tries found a path more than 0.1 eV lower, or one with no barrier, in 16, where barriers averaged 0.9 eV. Three slower ones hadn't ended, and neither search can find a mechanism that wasn't among its routes.", "On our structures, mostly of non-metals, VASP's single points repeated 133 of r²SCAN+rVV10's barriers to 0.008 eV on average (1% of their mean size), and 159 reaction energies to 0.012 eV (1%). A finer k-mesh moved such values by under 0.01 eV on average (under 1%), and by 0.17 eV at most.", "Energies are electronic ones, extrapolated to no smearing, with no zero-point, thermal or entropy terms and no spin–orbit coupling. They hold for this slab and coverage, and the slab's size wasn't varied for this case."], "doubts": ["Some of these results are doubtful; see the notes after them."], "reacting_bonds": {"site_and_mechanism": "at an OH bonded to three Ti, with that group's own hydrogen, from a start that also touches an O atom bonded to three Ti", "bonds_to_form": ["H86–Cl117", "Mo113–O85"], "bonds_to_break": ["O85–H86"], "pairs_that_the_search_drew_together": ["Mo113–O91"], "bonds_free_to_break_or_stay": ["Mo113–Cl117"]}, "outcome": "Two saddles were found on the path. The path's largest rise is from the path's start to the products apart.", "values": [{"quantity": "barrier", "definition": "The energy of saddle 1 less that of the path's start. It's the path's largest rise from a minimum to a later saddle.", "eV": {"r²SCAN+rVV10": 0.9, "rev-vdW-DF2": 0.77, "RPBE": 0.93}, "agreement": "The slab's 2 methods with dispersion span 0.13 eV, or 14% of r²SCAN+rVV10's value.", "zero_point_term_to_add_eV": {"r²SCAN+rVV10": -0.09}}, {"quantity": "saddle's energy from the gas", "definition": "The energy of saddle 1 less that of the reactants apart. It's negative where the saddle lies below the gas's level.", "eV": {"r²SCAN+rVV10": -0.33, "rev-vdW-DF2": -0.19, "RPBE": 0.9}, "agreement": "The slab's 2 methods with dispersion agree on the sign, and span 0.14 eV, or 42% of r²SCAN+rVV10's value. RPBE, without dispersion, has the opposite sign to r²SCAN+rVV10.", "zero_point_term_to_add_eV": {"r²SCAN+rVV10": -0.1}}, {"quantity": "reverse barrier", "definition": "The energy of saddle 1 less that of intermediate 1. It's the largest such rise on the way back from the path's end.", "eV": {"r²SCAN+rVV10": 0.47, "rev-vdW-DF2": 0.5, "RPBE": 0.59}, "agreement": "The slab's 2 methods with dispersion span 0.03 eV, or 6% of r²SCAN+rVV10's value.", "zero_point_term_to_add_eV": {"r²SCAN+rVV10": -0.01}}, {"quantity": "largest rise", "definition": "Each method's own largest rise from one state to a later one, between the reactants and the products, among the states that it calculated. In r²SCAN+rVV10 it's from the path's start to the products apart.", "eV": {"r²SCAN+rVV10": 0.97, "rev-vdW-DF2": 0.82, "RPBE": 0.93}, "agreement": "The slab's 2 methods with dispersion span 0.15 eV, or 15% of r²SCAN+rVV10's value.", "zero_point_term_to_add_eV": {"r²SCAN+rVV10": -0.13}}, {"quantity": "adsorption energy", "definition": "The energy of the path's start less that of the reactants apart. It's negative where the gas binds, before it reacts. Only places near the reacting sites were searched.", "eV": {"r²SCAN+rVV10": -1.23, "rev-vdW-DF2": -0.96, "RPBE": -0.04}, "agreement": "The slab's 2 methods with dispersion agree on the sign, and span 0.27 eV, or 22% of r²SCAN+rVV10's value. RPBE, without dispersion, has the same sign as r²SCAN+rVV10.", "zero_point_term_to_add_eV": {"r²SCAN+rVV10": 0.0}}, {"quantity": "reaction energy", "definition": "The energy of the products apart less that of the reactants apart. It's negative where the step releases energy. The surface after was relaxed from this path's end, and may not be in its lowest form.", "eV": {"r²SCAN+rVV10": -0.26, "rev-vdW-DF2": -0.14, "RPBE": 0.69}, "agreement": "The slab's 2 methods with dispersion agree on the sign, and span 0.12 eV, or 46% of r²SCAN+rVV10's value. RPBE, without dispersion, has the opposite sign to r²SCAN+rVV10.", "zero_point_term_to_add_eV": {"r²SCAN+rVV10": -0.13}}, {"quantity": "reaction energy to the lowest product found", "definition": "The same equation's energy, to the lowest product of a separate search over sites and conformers, which a learned potential proposed and DFT relaxed. No path to that product was calculated. This case's series take this value. Its route or site, before it relaxed: at an O atom bonded to three Ti, with the proton of a neighbour, an OH bonded to three Ti. In it O93 is bonded to Ti79, Ti82 and Ti83; O95 is bonded to Mo113, Ti80, Ti75 and Ti83; Mo113 is bonded to O114, O115, O95 and Cl117.", "eV": {"r²SCAN+rVV10": -0.31, "rev-vdW-DF2": -0.23, "RPBE": 0.39}, "agreement": "The slab's 2 methods with dispersion agree on the sign, and span 0.08 eV, or 26% of r²SCAN+rVV10's value. RPBE, without dispersion, has the opposite sign to r²SCAN+rVV10."}, {"quantity": "reaction energy before anything leaves", "definition": "The energy of the path's end less that of the reactants apart.", "eV": {"r²SCAN+rVV10": -0.72, "rev-vdW-DF2": -0.57, "RPBE": 0.62}, "agreement": "The slab's 2 methods with dispersion agree on the sign, and span 0.15 eV, or 21% of r²SCAN+rVV10's value. RPBE, without dispersion, has the opposite sign to r²SCAN+rVV10.", "zero_point_term_to_add_eV": {"r²SCAN+rVV10": -0.08}}, {"quantity": "desorption energy of what leaves", "definition": "The energy of the products apart less that of the path's end. It includes the surface's relaxation afterwards, and no barrier to it was searched for.", "eV": {"r²SCAN+rVV10": 0.45, "rev-vdW-DF2": 0.43, "RPBE": 0.07}, "agreement": "The slab's 2 methods with dispersion agree on the sign, and span 0.02 eV, or 4% of r²SCAN+rVV10's value. RPBE, without dispersion, has the same sign as r²SCAN+rVV10.", "zero_point_term_to_add_eV": {"r²SCAN+rVV10": -0.05}}], "rate_constants": {"about": "log₁₀ of rates in s⁻¹ over one saddle at one site, by harmonic transition-state theory. Each takes its method's energies, and r²SCAN+rVV10's quantum vibrations of the atoms that the zero-point terms cover, with those under 50 cm⁻¹ raised to that. The spread is that of the methods with dispersion. It isn't the whole error, since tunnelling, other paths, anharmonic motion and the other atoms' entropy are left out. None is given where a barrier is too low for the theory, or from a molecule that the method binds by under 3kT. They haven't been checked against measurements, and aren't rates of growth or etching.", "tables": [{"of": "From the gas over saddle 1. It's for a free site and an ideal gas at 1 Torr, and holds while adsorbed molecules mostly desorb again. None is given where they would mostly fill the site.", "rates": [{"celsius": 200, "log10_per_second": {"r²SCAN+rVV10": null, "rev-vdW-DF2": 2.9, "RPBE": -8.7}}, {"celsius": 300, "log10_per_second": {"r²SCAN+rVV10": 3.8, "rev-vdW-DF2": 2.5, "RPBE": -7.0}, "spread_in_decades": 1.3}, {"celsius": 400, "log10_per_second": {"r²SCAN+rVV10": 3.3, "rev-vdW-DF2": 2.3, "RPBE": -5.9}, "spread_in_decades": 1.0}]}, {"of": "From the path's start over saddle 1. The molecule can desorb instead, so this doesn't rank gases by how readily they react.", "rates": [{"celsius": 100, "log10_per_second": {"r²SCAN+rVV10": 1.6, "rev-vdW-DF2": 3.3, "RPBE": null}, "spread_in_decades": 1.7}, {"celsius": 200, "log10_per_second": {"r²SCAN+rVV10": 3.9, "rev-vdW-DF2": 5.3, "RPBE": null}, "spread_in_decades": 1.4}, {"celsius": 300, "log10_per_second": {"r²SCAN+rVV10": 5.4, "rev-vdW-DF2": 6.6, "RPBE": null}, "spread_in_decades": 1.2}, {"celsius": 400, "log10_per_second": {"r²SCAN+rVV10": 6.5, "rev-vdW-DF2": 7.5, "RPBE": null}, "spread_in_decades": 1.0}]}, {"of": "Backwards from intermediate 1 over saddle 1. The molecule can desorb instead, so this doesn't rank gases by how readily they react.", "rates": [{"celsius": 100, "log10_per_second": {"r²SCAN+rVV10": 5.5, "rev-vdW-DF2": 5.1, "RPBE": 4.0}, "spread_in_decades": 0.4}, {"celsius": 200, "log10_per_second": {"r²SCAN+rVV10": 6.8, "rev-vdW-DF2": 6.5, "RPBE": 5.6}, "spread_in_decades": 0.3}, {"celsius": 300, "log10_per_second": {"r²SCAN+rVV10": 7.7, "rev-vdW-DF2": 7.4, "RPBE": 6.7}, "spread_in_decades": 0.3}, {"celsius": 400, "log10_per_second": {"r²SCAN+rVV10": 8.3, "rev-vdW-DF2": 8.1, "RPBE": 7.4}, "spread_in_decades": 0.2}]}]}, "states": {"about": "All of these are r²SCAN+rVV10's, unless a key names another method. An atom's number is its place in the cell, and a bonded neighbour is any atom within about 1.3 times the sum of the covalent radii, which at a saddle can be a mere contact. Energies count from the surface before the step, with any arriving gas far away. An imaginary wavenumber is from DFT's curvature along a direction that the optimiser's model gave, so its size is a lower limit. Stiff vibrations are the harmonic ones above 1300 cm⁻¹, of the atoms around the reacting bonds alone. Atoms' moments are Hirshfeld's. Where a molecule has no bound empty level, its LUMO is a state of its box. The dipole is the whole cell's, and is positive where its positive end is on top.", "in_order": [{"state": "the surface before the step", "is": "a minimum", "lengths_Å": {"O85–H86": 0.96}, "stiff_vibrations_per_cm": [3807], "bonded_neighbours_Å": {"O85": "H86 0.96, Ti73 2.13, Ti76 2.13, Ti77 2.13", "H86": "O85 0.96", "O91": "Ti77 1.97, Ti79 1.97, Ti80 1.97"}, "bader_charges_e": {"O85": -1.31, "H86": 0.61, "O91": -1.23}, "work_function_eV": 3.53, "dipole_e_Å": 1.23}, {"state": "the arriving gas", "is": "a molecule of MoO₂Cl₂", "lengths_Å": {"Mo113–Cl117": 2.25}, "bonded_neighbours_Å": {"Mo113": "O114 1.68, O115 1.68, Cl117 2.25, Cl116 2.25", "Cl117": "Mo113 2.25"}, "bader_charges_e": {"Mo113": 2.46, "Cl117": -0.48}, "homo_lumo_gap_eV": {"r²SCAN+rVV10": 4.18}}, {"state": "the path's start", "is": "a minimum", "energy_eV": -1.23, "lengths_Å": {"H86–Cl117": 2.03, "Mo113–O85": 4.28, "O85–H86": 0.99, "Mo113–O91": 2.75, "Mo113–Cl117": 2.33}, "stiff_vibrations_per_cm": [3238], "bonded_neighbours_Å": {"O85": "H86 0.99, Ti76 2.10, Ti73 2.10, Ti77 2.11", "H86": "O85 0.99", "O91": "Ti77 1.99, Ti79 2.00, Ti80 2.01", "Mo113": "O115 1.72, O114 1.73, Cl116 2.26, Cl117 2.33", "Cl117": "Mo113 2.33"}, "bader_charges_e": {"O85": -1.33, "H86": 0.63, "O91": -1.26, "Mo113": 2.36, "Cl117": -0.56, "sum over the atoms from the gas": -0.54}, "moments_muB": {"cell": -0.72, "O85": 0.0, "H86": 0.0, "O91": 0.0, "Mo113": -0.56, "Cl117": -0.05}, "work_function_eV": 5.49, "dipole_e_Å": 0.22}, {"state": "saddle 1", "is": "a saddle", "energy_eV": -0.33, "lengths_Å": {"H86–Cl117": 1.35, "Mo113–O85": 3.84, "O85–H86": 1.57, "Mo113–O91": 1.94, "Mo113–Cl117": 3.12}, "angles_deg": {"O85–H86–Cl117": 166, "Mo113–Cl117–H86": 84, "H86–O85–Mo113": 57, "Cl117–Mo113–O85": 48}, "imaginary_wavenumber_per_cm": 57, "stiff_vibrations_per_cm": [2030], "bonded_neighbours_Å": {"O85": "Ti73 2.00, Ti76 2.00, Ti77 2.02", "H86": "Cl117 1.35", "O91": "Mo113 1.94, Ti79 2.14, Ti77 2.15, Ti80 2.19", "Mo113": "O115 1.69, O114 1.70, O91 1.94, Cl116 2.27", "Cl117": "H86 1.35"}, "bader_charges_e": {"O85": -1.26, "H86": 0.43, "O91": -1.29, "Mo113": 2.53, "Cl117": -0.45}, "work_function_eV": 4.97, "dipole_e_Å": 0.49}, {"state": "intermediate 1", "is": "a minimum", "energy_eV": -0.81, "lengths_Å": {"H86–Cl117": 1.33, "Mo113–O85": 3.71, "O85–H86": 3.71, "Mo113–O91": 1.91, "Mo113–Cl117": 5.2}, "stiff_vibrations_per_cm": [2273], "bonded_neighbours_Å": {"O85": "Ti76 1.95, Ti73 1.96, Ti77 1.97", "H86": "Cl117 1.33", "O91": "Mo113 1.91, Ti79 2.12, Ti80 2.15, Ti77 2.15", "Mo113": "O114 1.70, O115 1.70, O91 1.91, Cl116 2.24", "Cl117": "H86 1.33"}, "bader_charges_e": {"O85": -1.21, "H86": 0.4, "O91": -1.28, "Mo113": 2.52, "Cl117": -0.42}, "work_function_eV": 5.04, "dipole_e_Å": 0.45}, {"state": "saddle 2", "is": "a saddle", "energy_eV": -0.63, "lengths_Å": {"H86–Cl117": 1.32, "Mo113–O85": 3.01, "O85–H86": 3.72, "Mo113–O91": 1.95, "Mo113–Cl117": 5.4}, "angles_deg": {"O85–H86–Cl117": 133, "Mo113–Cl117–H86": 69, "H86–O85–Mo113": 97, "Cl117–Mo113–O85": 61}, "imaginary_wavenumber_per_cm": 32, "stiff_vibrations_per_cm": [2341], "bonded_neighbours_Å": {"O85": "Ti76 1.98, Ti77 1.98, Ti73 1.99", "H86": "Cl117 1.32", "O91": "Mo113 1.95, Ti79 2.09, Ti77 2.10, Ti80 2.17", "Mo113": "O115 1.68, O114 1.70, O91 1.95, Cl116 2.26", "Cl117": "H86 1.32"}, "bader_charges_e": {"O85": -1.25, "H86": 0.4, "O91": -1.29, "Mo113": 2.55, "Cl117": -0.41}, "work_function_eV": 5.16, "dipole_e_Å": 0.39}, {"state": "the path's end", "is": "a minimum", "energy_eV": -0.72, "lengths_Å": {"H86–Cl117": 1.32, "Mo113–O85": 2.4, "O85–H86": 3.78, "Mo113–O91": 2.08, "Mo113–Cl117": 5.33}, "stiff_vibrations_per_cm": [2448], "bonded_neighbours_Å": {"O85": "Ti77 2.00, Ti76 2.01, Ti73 2.11, Mo113 2.40", "H86": "Cl117 1.32", "O91": "Ti77 2.04, Ti79 2.05, Ti80 2.12, Mo113 2.08", "Mo113": "O115 1.67, O114 1.70, O91 2.08, O85 2.40, O90 2.44, Cl116 2.28", "Cl117": "H86 1.32"}, "bader_charges_e": {"O85": -1.29, "H86": 0.39, "O91": -1.3, "Mo113": 2.6, "Cl117": -0.39}, "work_function_eV": 5.34, "dipole_e_Å": 0.3, "other_bonds_since_the_reactants": "O90–Mo113 formed"}, {"state": "the surface after the step", "is": "a minimum", "lengths_Å": {"Mo113–O85": 2.39, "Mo113–O91": 2.08}, "bonded_neighbours_Å": {"O85": "Ti77 2.01, Ti76 2.01, Ti73 2.11, Mo113 2.39", "O91": "Ti77 2.05, Ti79 2.05, Ti80 2.12, Mo113 2.08", "Mo113": "O115 1.68, O114 1.70, O91 2.08, O85 2.39, O90 2.44, Cl116 2.29"}, "bader_charges_e": {"O85": -1.29, "O91": -1.29, "Mo113": 2.6}, "work_function_eV": 5.06, "dipole_e_Å": 0.44, "other_bonds_since_the_reactants": "O90–Mo113 formed"}, {"state": "the leaving gas", "is": "a molecule of HCl", "lengths_Å": {"H86–Cl117": 1.28}, "stiff_vibrations_per_cm": [2971], "bonded_neighbours_Å": {"H86": "Cl117 1.28", "Cl117": "H86 1.28"}, "bader_charges_e": {"H86": 0.29, "Cl117": -0.29}, "homo_lumo_gap_eV": {"r²SCAN+rVV10": 7.77}}]}, "structures": {"about": "Positions in Å of the reacting groups and the atoms that hold them, with the vacuum along +z. The slab is periodic in its plane, so two bonded atoms may be printed a cell apart. The minima and saddles are r²SCAN+rVV10's.", "the path's start": "Ti73 -4.38 7.47 14.26; Ti76 -1.69 5.91 14.26; Ti77 -1.69 9.02 14.24; Ti79 0.80 7.47 14.24; Ti80 0.89 10.40 14.24; O85 -2.58 7.47 15.35; H86 -2.45 7.55 16.32; O90 0.00 5.98 15.25; O91 -0.01 8.96 15.30; Mo113 0.30 9.13 18.03; O114 1.64 8.16 17.54; O115 0.19 10.78 17.54; Cl116 0.57 9.28 20.27; Cl117 -1.73 8.01 18.17", "saddle 1": "Ti73 -4.33 7.46 14.29; Ti76 -1.72 5.96 14.33; Ti77 -1.76 8.97 14.23; Ti79 0.82 7.44 14.21; Ti80 0.90 10.43 14.22; O85 -2.60 7.47 15.29; H86 -2.83 8.07 16.72; O90 0.00 5.98 15.27; O91 -0.02 8.92 15.51; Mo113 0.25 8.91 17.42; O114 1.94 8.79 17.52; O115 -0.12 10.44 18.03; Cl116 -0.24 7.10 18.70; Cl117 -2.84 8.83 17.83", "saddle 2": "Ti73 -4.29 7.46 14.33; Ti76 -1.74 5.95 14.31; Ti77 -1.78 8.99 14.22; Ti79 0.84 7.43 14.15; Ti80 0.90 10.41 14.23; O85 -2.54 7.49 15.27; H86 -5.19 9.53 16.90; O90 -0.01 6.04 15.30; O91 -0.05 8.86 15.40; Mo113 -0.32 8.14 17.20; O114 1.26 7.79 17.68; O115 -0.76 9.54 18.02; Cl116 -1.62 6.51 18.07; Cl117 -5.21 10.28 17.99", "the path's end": "Ti73 -4.28 7.46 14.33; Ti76 -1.75 5.94 14.26; Ti77 -1.77 9.01 14.22; Ti79 0.83 7.45 14.14; Ti80 0.89 10.38 14.24; O85 -2.44 7.49 15.34; H86 -5.16 9.55 16.95; O90 -0.04 6.06 15.30; O91 -0.07 8.84 15.34; Mo113 -0.70 7.71 16.98; O114 0.89 7.61 17.57; O115 -1.40 8.99 17.80; Cl116 -1.70 5.91 17.96; Cl117 -5.21 10.34 18.01"}, "notes_on_the_results": {"doubts": ["A lower electronic state turned up at the path's start, and was relaxed there. The path itself was followed in a higher one."]}, "run_times": ["search for the step's paths with the learned potential PET-MAD and D3(BJ) (117 atoms): 2,770 s on 16 vCPUs (AMD EPYC).", "first guesses at the step's saddles with the learned potential PET-MAD and D3(BJ) (117 atoms): 330 s on 16 vCPUs (AMD EPYC).", "searches for saddles and their ends with a learned potential, and not DFT, 3 runs (117 atoms): 11 to 331 s each on one shared H100.", "turning groups about their bonds, with no energies: 3 s on 4 vCPUs (AMD EPYC).", "relaxations with a learned potential, and not DFT, 2 runs (115 to 117 atoms): 11 to 19 s each on one shared H100.", "checks of the proposed structures with the learned potential PET-MAD and D3(BJ), 2 runs (117 atoms): 38 to 243 s each on 8 vCPUs (AMD EPYC, Intel Xeon).", "r²SCAN+rVV10 relaxation in our DFT code, with the learned potential PET-MAD choosing the steps, 9 runs (112 to 117 atoms): 200 to 1,621 s each on 16 vCPUs (AMD EPYC, Intel Xeon).", "r²SCAN+rVV10 single point in our DFT code, with a search for lower electronic states, 14 runs (112 to 117 atoms): 547 to 3,919 s each on 16 vCPUs (AMD EPYC, Intel Xeon).", "r²SCAN+rVV10 relaxation of a molecule in our DFT code, with the learned potential PET-MAD choosing the steps, 2 runs (2 to 5 atoms): 17 to 20 s each on 8 vCPUs (AMD EPYC).", "r²SCAN+rVV10 single point of a molecule in our DFT code, with a search for lower electronic states, 2 runs (2 to 5 atoms): 25 to 27 s each on 8 vCPUs (AMD EPYC, Intel Xeon).", "r²SCAN+rVV10 search for saddles and their ends in our DFT code, with the learned potential PET-MAD choosing the steps (117 atoms): 14,490 s on 16 vCPUs (AMD EPYC).", "r²SCAN+rVV10 relaxation in our DFT code, with the learned potential PET-MAD choosing the steps, 4 runs (117 atoms): 466 to 847 s each on 32 vCPUs (AMD EPYC, Intel Xeon).", "r²SCAN+rVV10 single point in our DFT code, with a search for lower electronic states, 4 runs (117 atoms): 314 to 708 s each on 32 vCPUs (AMD EPYC).", "search for the lowest product with the learned potential PET-MAD and D3(BJ) (117 atoms): 246 s on 16 vCPUs (AMD EPYC).", "rev-vdW-DF2 single point in our DFT code, with a search for lower electronic states, 3 runs (112 to 117 atoms): 325 to 526 s each on 16 vCPUs (AMD EPYC).", "RPBE single point in our DFT code, with a search for lower electronic states, 3 runs (112 to 117 atoms): 360 to 503 s each on 16 vCPUs (AMD EPYC).", "rev-vdW-DF2 single point of a molecule in our DFT code, with a search for lower electronic states, 2 runs (2 to 5 atoms): 18 to 19 s each on 8 vCPUs (AMD EPYC, Intel Xeon).", "RPBE single point of a molecule in our DFT code, with a search for lower electronic states, 2 runs (2 to 5 atoms): 9 to 10 s each on 8 vCPUs (AMD EPYC, Intel Xeon).", "rev-vdW-DF2 single points on 5 structures in our DFT code, with a search for lower electronic states (117 atoms): 1,392 s on 32 vCPUs (Intel Xeon).", "RPBE single points on 5 structures in our DFT code, with a search for lower electronic states (117 atoms): 1,618 s on 32 vCPUs (AMD EPYC).", "r²SCAN+rVV10 force constants by finite differences in our DFT code, 6 runs (112 to 117 atoms): 1,962 to 4,291 s each on 16 vCPUs (AMD EPYC, Intel Xeon 6975P-C).", "r²SCAN+rVV10 force constants by finite differences in our DFT code, 2 runs (2 to 5 atoms): 46 to 70 s each on 8 vCPUs (AMD EPYC, Intel Xeon).", "r²SCAN+rVV10 force constants by finite differences in our DFT code (117 atoms): 4,444 s on 32 vCPUs (Intel Xeon)."]}